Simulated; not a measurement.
{"formula": "ScPd6Ag", "space_group": "P4/mmm", "property": "plasma frequency and Fermi velocity", "method": {"name": "r²SCAN", "program": "The DFT code and BoltzTraP2 26.3.1", "known_error": "In our tests on 28 metals, its plasma frequencies missed the measured ones by 13% in the median and were mostly too high, most of all in the magnets Fe and FeSn, at 1.7 and 2.6 times the measured."}, "notes": ["BoltzTraP2 interpolated the bands from 6912 irreducible k-points. The sums over the Fermi surface are at 300 K, without spin–orbit coupling. The plasma frequency is Drude's, unscreened. All electrons are taken to have one mean free path λ, which isn't calculated. Correlations that make electrons heavier are left out."], "structure": {"cell": {"a": 3.959, "c": 7.963}, "sites": [["Sc", "1a", 0, 0, 0], ["Pd", "1c", 0.5, 0.5, 0], ["Pd", "1d", 0.5, 0.5, 0.5], ["Pd", "4i", 0, 0.5, 0.2476], ["Ag", "1b", 0, 0, 0.5]], "relaxed_in": "r²SCAN", "starting_structure": "a calculated one from the Alexandria database"}, "values": {"plasma_frequency_eV": 4.62, "rms_fermi_velocity_1e5_m_per_s": 3.99, "resistivity_times_mean_free_path_1e-16_ohm_m2": 11.4, "lowest_plasma_frequency_eV": 4.16, "highest_plasma_frequency_eV": 4.83, "resistivity_times_mean_free_path_along_best_axis_1e-16_ohm_m2": 10.9, "resistivity_times_mean_free_path_along_worst_axis_1e-16_ohm_m2": 12.8}, "ground_state": {"method": "r²SCAN", "program": "dft", "energy_above_hull_meV_per_atom": 24, "magnetic_order": "none"}, "notes_on_the_results": {"notes": ["The plasma frequency is 4.83 eV in the ab plane and 4.16 along c, with a root mean square of 4.62. On their own k-mesh, these sums have 0.80 states per eV and atom at the Fermi level.", "The resistivity times λ is 10.9 × 10⁻¹⁶ Ω m² in the ab plane and 12.8 along c, with a harmonic mean of 11.4."]}, "run_times": {"this_property": ["r²SCAN single point with band energies, 2 runs (8 atoms, 384 k-points): 14 s (bands at 72 k-points) and 20 s (bands at 165 k-points) on 4 vCPUs (AMD EPYC).", "r²SCAN single point with band energies, 17 runs (8 atoms, 384 k-points): from 10 s (bands at 400 k-points) to 22 s (bands at 987 k-points) on 16 vCPUs (AMD EPYC), summing to 4.3 min.", "BoltzTraP2, band interpolation and Boltzmann transport, 5 runs (8 atoms, 7 bands): from 7 s (72 irreducible k-points) to 49 s (2,556 irreducible k-points) on 4 vCPUs (AMD EPYC), summing to 83 s.", "BoltzTraP2, band interpolation and Boltzmann transport (8 atoms, 7 bands, 6,912 irreducible k-points): 3.5 min on 32 vCPUs (Intel Xeon).", "Together these used 3.2 vCPU-hours."]}}